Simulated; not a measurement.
{"formula": "YPd4Sn6", "space_group": "I-42m", "property": "plasma frequency and Fermi velocity", "method": {"name": "r²SCAN", "program": "The DFT code and BoltzTraP2 26.3.1", "known_error": "In our tests on 28 metals, its plasma frequencies missed the measured ones by 13% in the median and were mostly too high, most of all in the magnets Fe and FeSn, at 1.7 and 2.6 times the measured."}, "notes": ["BoltzTraP2 interpolated the bands from 1000 irreducible k-points. The sums over the Fermi surface are at 300 K, without spin–orbit coupling. The plasma frequency is Drude's, unscreened. All electrons are taken to have one mean free path λ, which isn't calculated. Correlations that make electrons heavier are left out."], "values": {"plasma_frequency_eV": 3.97, "rms_fermi_velocity_1e5_m_per_s": 5.34, "resistivity_times_mean_free_path_1e-16_ohm_m2": 17.6, "lowest_plasma_frequency_eV": 2.94, "highest_plasma_frequency_eV": 4.4, "resistivity_times_mean_free_path_along_best_axis_1e-16_ohm_m2": 14.4, "resistivity_times_mean_free_path_along_worst_axis_1e-16_ohm_m2": 31.4}, "structure": {"cell": {"a": 7.13, "c": 9.767}, "sites": [["Y", "2a", 0, 0, 0], ["Pd", "8i", 0.1974, 0.1974, 0.4276], ["Sn", "4c", 0, 0.5, 0], ["Sn", "8i", 0.1551, 0.1551, 0.7051]], "relaxed_in": "r²SCAN", "starting_structure": "a calculated one from the Alexandria database"}, "ground_state": {"method": "r²SCAN", "program": "dft", "energy_above_hull_meV_per_atom": 101, "magnetic_order": "none"}, "notes_on_the_results": {"notes": ["The plasma frequency is 4.40 eV in the ab plane and 2.94 along c, with a root mean square of 3.97. On their own k-mesh, these sums have 0.48 states per eV and atom at the Fermi level.", "The resistivity times λ is 14.4 × 10⁻¹⁶ Ω m² in the ab plane and 31.4 along c, with a harmonic mean of 17.6.", "The remaining notes are on the crystal's structure and ground state.", "The crystal's relaxation began in space group Fmm2 with 11 atoms in the primitive cell, and ended within 0.03 Å of the higher symmetry of space group I-42m."]}, "run_times": {"this_property": ["r²SCAN single point with band energies, 7 runs (11 atoms, 6×6×6 k-mesh): from 15 s (bands at 64 k-points) to 1.7 min (bands at 1,000 k-points) on 16 vCPUs, summing to 6.2 min.", "BoltzTraP2, band interpolation and Boltzmann transport, 4 runs (11 atoms, 7 bands): from 5 s (171 irreducible k-points) to 13 s (1,000 irreducible k-points) on 4 vCPUs (Intel Xeon), summing to 34 s.", "Together these used 1.7 vCPU-hours."]}}